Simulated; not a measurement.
{"formula": "K4Cu8Te11", "space_group": "C2/m", "property": "relaxed structure and formation energy", "method": {"name": "r²SCAN+rVV10", "program": "dft"}, "notes": ["A learned potential took the relaxation's first steps, and DFT finished it. No distortion of lower symmetry was looked for, except any that an order of spins or orbitals brings, so the crystal may be unstable against one.", "The values with spin–orbit coupling rest on a further run, with no atom moved. All the others leave it out.", "The hull is built from a list of measured and predicted phases of these elements, in the same method. Most of those were relaxed by a learned potential and then loosely by DFT, which in a few left the potential's cell as it was.", "In our tests the cohesive energies of 22 transition metals missed by 0.4 eV per atom on average, and a compound carries its elements' errors in proportion.", "A label such as K1 counts that element's sites, in the structure's order.", "The formation energy is relative to bcc K, fcc Cu and trigonal Te.", "Our list of phases has no other structure of this formula, so none was compared.", "r²SCAN+rVV10 puts Cu's and Ag's filled d levels too high, so such a compound's gap is typically 0.6 to 1.1 eV too narrow, and can close."], "caution": "Some of these results are doubtful; see the notes after them.", "structure": {"cell": {"a": 23.941, "b": 6.758, "c": 18.342, "beta": 124.34}, "sites": [["K", "4i", 0.0636, 0, 0.222], ["K", "4i", 0.1236, 0, 0.6667], ["K", "4i", 0.2498, 0, 0.0914], ["K", "4i", 0.3536, 0, 0.4735], ["Cu", "8j", 0.0069, 0.2991, 0.3356], ["Cu", "8j", 0.0793, 0.3088, 0.9436], ["Cu", "8j", 0.1286, 0.3091, 0.1173], ["Cu", "8j", 0.2044, 0.3113, 0.3881], ["Te", "4i", 0.0676, 0, 0.0193], ["Te", "4i", 0.0671, 0, 0.4376], ["Te", "4i", 0.1982, 0, 0.4675], ["Te", "4i", 0.31, 0, 0.9426], ["Te", "4i", 0.4099, 0, 0.6889], ["Te", "4i", 0.4563, 0, 0.4052], ["Te", "4i", 0.464, 0, 0.8756], ["Te", "8j", 0.0946, 0.2095, 0.82], ["Te", "8j", 0.228, 0.2114, 0.2742]], "relaxed_in": "r²SCAN+rVV10", "before_relaxation": {"source": "a calculated one from the Materials Project", "space_group": "C2/m", "cell": {"a": 24.374, "b": 6.845, "c": 18.609, "beta": 124.4}, "sites": [["K", "4i", 0.0638, 0, 0.2225], ["K", "4i", 0.1256, 0, 0.668], ["K", "4i", 0.25, 0, 0.088], ["K", "4i", 0.3541, 0, 0.4728], ["Cu", "8j", 0.0072, 0.2965, 0.3365], ["Cu", "8j", 0.0787, 0.3074, 0.9424], ["Cu", "8j", 0.1281, 0.3078, 0.1178], ["Cu", "8j", 0.2041, 0.3102, 0.3877], ["Te", "4i", 0.0671, 0, 0.019], ["Te", "4i", 0.0679, 0, 0.4381], ["Te", "4i", 0.1988, 0, 0.4682], ["Te", "4i", 0.3125, 0, 0.9432], ["Te", "4i", 0.4097, 0, 0.6886], ["Te", "4i", 0.4574, 0, 0.4054], ["Te", "4i", 0.4639, 0, 0.8751], ["Te", "8j", 0.0936, 0.209, 0.8191], ["Te", "8j", 0.227, 0.2102, 0.2737]]}}, "values": {"formation_energy_eV_per_atom": -0.427, "energy_above_hull_meV_per_atom": 2, "cohesive_energy_eV_per_atom": 3.22, "band_gap_eV": 0.0, "states_at_fermi_level_per_eV_per_atom": 0.1, "unenhanced_sommerfeld_coefficient_mJ_per_K2_per_mol_of_atoms": 0.23, "density_g_per_cm3": 5.61, "volume_Å3_per_atom": 26.64, "magnetic_order": "none", "formation_energy_with_spin_orbit_eV_per_atom": -0.421, "band_gap_with_spin_orbit_eV": 0.0, "states_at_fermi_level_with_spin_orbit_per_eV_per_atom": 0.1, "dimensions_of_bonding": 3, "is_polar": false, "nearest_neighbours_Å": {"Cu–Te": 2.55, "K–Te": 3.33}, "neighbours": {"K1": "12 Te at 3.65 to 3.91 Å and 8 Cu (4 at 3.67, 2 at 3.68 and 2 at 3.72 Å) [distorted KTe₁₂ icosahedron]", "K2": "8 Te at 3.55 to 3.83 Å and 2 Cu at 3.70 Å [1 more Te at 4.48 Å]", "K3": "8 Te at 3.58 to 3.94 Å and 2 Cu at 3.82 Å [2 more Te at 4.44 Å]", "K4": "8 Te at 3.33 to 3.77 Å and 6 Cu (2 at 3.47, 2 at 3.65 and 2 at 3.74 Å) [2 more Te at 3.96 Å]", "Cu1 and Cu4": "4 Te at 2.55 to 2.67 Å and 1 Cu at 2.55 to 2.72 Å [CuTe₄ tetrahedron, angles 97 to 118°]", "Cu2 and Cu3": "4 Te at 2.58 to 2.64 Å and 2 Cu at 2.58 to 2.70 Å [CuTe₄ tetrahedron, angles 102 to 118°]", "Te1 and Te5": "4 Cu at 2.60 to 2.65 Å, 1 Te at 2.90 Å and 3 K at 3.38 to 3.78 Å", "Te2": "2 Cu at 2.57 Å (104° apart), 1 Te at 2.87 Å and 5 K at 3.62 to 3.91 Å", "Te3 and Te7": "4 Cu at 2.61 to 2.67 Å, 1 Te at 2.87 to 2.90 Å and 2 K at 3.66 to 3.78 Å", "Te4": "4 Cu (2 at 2.61 and 2 at 2.62 Å) and 3 K (2 at 3.58 and 1 at 3.74 Å)", "Te6": "2 Cu at 2.59 Å (63° apart), 1 Te at 2.87 Å and 4 K (1 at 3.33, 2 at 3.74 and 1 at 3.77 Å)", "Te8": "2 Cu at 2.57 and 2.58 Å, 1 Te at 2.83 Å and 3 K (1 at 3.55, 1 at 3.68 and 1 at 3.69 Å)", "Te9": "2 Cu at 2.55 and 2.58 Å (111° apart), 1 Te at 2.86 Å and 4 K at 3.47 to 3.94 Å"}, "lowest_mixture_of_other_formulas": [{"formula": "K2Cu5Te5", "space_group": "Cmcm", "share_of_atoms": 0.835, "formation_energy_eV_per_atom": -0.423, "structure_is_from": "the Materials Project"}, {"formula": "K2Te5", "space_group": "C2/m", "share_of_atoms": 0.122, "formation_energy_eV_per_atom": -0.619, "structure_is_by_analogy": true}, {"formula": "Te", "share_of_atoms": 0.043}], "energy_above_that_mixture_meV_per_atom": 2}, "notes_on_the_results": {"notes": ["The states at the Fermi level are averaged over about 0.1 eV. Its bands overlap so little that this average may be what gives it most of them, so they and the Sommerfeld coefficient are only rough.", "Through its 4 Te, Cu1 shares an edge with 1 Cu, and corners with 4 Cu (Cu–Te–Cu 104 to 145°). Through their 4 Te, Cu2 to Cu4 each share edges with 2 Cu, and corners with 6 Cu (Cu–Te–Cu 91 to 155°). That count leaves out K.", "The relaxed crystal is itself among the listed phases, one from the Materials Project, and the Materials Project or the COD lists a sample in its space group.", "No lower state came from starting with parallel spins.", "It has no gap, as the valence and conduction bands overlap, by at least 0.05 eV.", "With spin–orbit coupling it has no gap, as the valence and conduction bands touch. Without it there is none, as they overlap by at least 0.05 eV."], "on_the_method": {"known_error": "On compounds with a large volume per atom in our tests, it missed measured formation enthalpies by 0.06 eV per atom and volumes by 1.7% on average. Its competing phases and elements may have used any of our builds. Put on one zero, their energies agreed within 0.13 meV per atom in nine of ten, but about one magnetic run in fifty ended in another state."}}, "run_times": {"relaxation_and_ground_state": ["The learned potential PET-MAD, first guess at the structure, which DFT may not use (46 atoms): 19 s on 4 vCPUs (AMD EPYC).", "r²SCAN+rVV10 single point, 5 runs (46 atoms): from 43 s (10 k-points, spin-polarised) to 2.0 min (108 k-points) on 16 vCPUs (Intel Xeon), summing to 6.8 min.", "r²SCAN+rVV10 relaxation, 2 runs (46 atoms, 6 steps): 2.1 min (24 k-points) and 3.0 min (36 k-points) on 16 vCPUs (Intel Xeon).", "r²SCAN+rVV10 single point with band energies, 3 runs (46 atoms, 48 k-points): from 55 s (bands at 11 k-points) to 5.3 min (bands at 83 k-points) on 16 vCPUs (Intel Xeon), summing to 7.8 min.", "r²SCAN+rVV10 single point with density of states (46 atoms, 24 k-points, 192-point k-mesh for the density of states): 2.2 min on 16 vCPUs (Intel Xeon).", "r²SCAN+rVV10+SOC single point with density of states (46 atoms, 24 k-points, 192-point k-mesh for the density of states): 1.7 h on 16 vCPUs (AMD EPYC).", "r²SCAN+rVV10+SOC single point with band energies (46 atoms, 24 k-points, bands at 13 k-points): 3.0 min on 16 vCPUs (Intel Xeon).", "Together these used 34 vCPU-hours."]}}